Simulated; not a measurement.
{"formula": "HfCu2Si2", "space_group": "I4/mmm", "property": "relaxed structure and formation energy", "method": {"name": "r²SCAN", "program": "dft", "known_error": "On alloys and other crystals with few anions or none in our tests, it missed measured formation enthalpies by 0.05 eV per atom and volumes by 1.5% on average. Its competing phases and elements may have used any of our builds. Put on one zero, their energies agreed within 0.13 meV per atom in nine of ten, but about one magnetic run in fifty ended in another state."}, "notes": ["A learned potential took the relaxation's first steps, and DFT finished it. No distortion of lower symmetry was looked for, except any that an order of spins or orbitals brings, so the crystal may be unstable against one.", "The values with spin–orbit coupling rest on a further run, with no atom moved. All the others leave it out.", "The hull is built from a list of measured and predicted phases of these elements, in the same method. Most of those were relaxed by a learned potential and then loosely by DFT, which in a few left the potential's cell as it was.", "In our tests the cohesive energies of 22 transition metals missed by 0.4 eV per atom on average, and a compound carries its elements' errors in proportion.", "The states at the Fermi level are averaged over about 0.1 eV.", "The formation energy is relative to hcp Hf, fcc Cu and diamond Si.", "Our list of phases has no other structure of this formula, so none was compared."], "values": {"formation_energy_eV_per_atom": -0.395, "energy_above_hull_meV_per_atom": 21, "cohesive_energy_eV_per_atom": 5.09, "band_gap_eV": 0.0, "states_at_fermi_level_per_eV_per_atom": 0.21, "unenhanced_sommerfeld_coefficient_mJ_per_K2_per_mol_of_atoms": 0.49, "density_g_per_cm3": 8.57, "volume_Å3_per_atom": 14.02, "magnetic_order": "none", "formation_energy_with_spin_orbit_eV_per_atom": -0.393, "band_gap_with_spin_orbit_eV": 0.0, "states_at_fermi_level_with_spin_orbit_per_eV_per_atom": 0.2, "dimensions_of_bonding": 3, "is_polar": false, "nearest_neighbours_Å": {"Si–Si": 2.26, "Cu–Si": 2.33, "Hf–Si": 2.86}, "neighbours": {"Hf": "8 Si at 2.86 Å, 8 Cu at 3.15 Å and 4 Hf at 3.71 Å", "Cu": "4 Si at 2.33 Å, 4 Cu at 2.62 Å and 4 Hf at 3.15 Å [distorted cuboctahedron]", "Si": "1 Si at 2.26 Å, 4 Cu at 2.33 Å and 4 Hf at 2.86 Å"}, "lowest_mixture_of_other_formulas": [{"formula": "Hf3Cu4Si6", "space_group": "I4/mmm", "share_of_atoms": 0.65, "formation_energy_eV_per_atom": -0.461, "structure_is_by_analogy": true}, {"formula": "HfCu4Si2", "space_group": "P4_2/mnm", "share_of_atoms": 0.35, "formation_energy_eV_per_atom": -0.333, "structure_is_from": "Alexandria"}], "energy_above_that_mixture_meV_per_atom": 21}, "structure": {"cell": {"a": 3.711, "c": 10.182}, "sites": [["Hf", "2a", 0, 0, 0], ["Cu", "4d", 0, 0.5, 0.25], ["Si", "4e", 0, 0, 0.3889]], "relaxed_in": "r²SCAN", "before_relaxation": {"source": "a calculated one from the Alexandria database", "space_group": "I4/mmm", "cell": {"a": 3.728, "c": 10.321}, "sites": [["Hf", "2a", 0, 0, 0], ["Cu", "4d", 0, 0.5, 0.25], ["Si", "4e", 0, 0, 0.3901]]}}, "notes_on_the_results": {"notes": ["The relaxed crystal is itself among the listed phases, one from Alexandria.", "No lower state came from starting with parallel spins.", "It has no gap, as the valence and conduction bands overlap, by at least 0.67 eV.", "With spin–orbit coupling it has no gap, as the valence and conduction bands overlap by at least 0.61 eV. Without it there is none, as they overlap by at least 0.67 eV. The two overlaps come from different k-points, so a change in them needn't all be the coupling's."]}, "run_times": {"relaxation_and_ground_state": ["The learned potential PET-MAD, first guess at the structure, which DFT may not use (5 atoms): 18 s on 4 vCPUs (AMD EPYC).", "r²SCAN single point, 5 runs (5 atoms): from 5 s (147 k-points, spin-polarised) to 8 s (512 k-points, spin-polarised, light settings) on 4 vCPUs (AMD EPYC), summing to 35 s.", "r²SCAN relaxation, 2 runs (5 atoms, 5 steps): 11 s (576 k-points) and 15 s (1,200 k-points) on 4 vCPUs (AMD EPYC).", "r²SCAN single point with band energies, 3 runs (5 atoms, 800 k-points): from 7 s (bands at 32 k-points) to 13 s (bands at 284 k-points) on 4 vCPUs (AMD EPYC), summing to 28 s.", "r²SCAN single point with band energies (5 atoms, 800 k-points, bands at 862 k-points): 8 s on 16 vCPUs (AMD EPYC).", "r²SCAN single point with density of states (5 atoms, 243 k-points, 1,944-point k-mesh for the density of states): 8 s on 4 vCPUs (AMD EPYC).", "r²SCAN+SOC single point with density of states (5 atoms, 243 k-points, 1,944-point k-mesh for the density of states): 7 s on 16 vCPUs (AMD EPYC).", "r²SCAN+SOC single point with band energies (5 atoms, 243 k-points, bands at 11 k-points): 10 s on 4 vCPUs (Intel Xeon).", "Together these used 12 vCPU-minutes."]}}